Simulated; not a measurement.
{"formula": "LaTa(PO4)2(SO4)", "space_group": "Cc", "property": "effective masses", "method": {"name": "r²SCAN without spin–orbit coupling or phonons, as the bare bands' conductivity masses, averaged over each edge's carriers at 300 K", "program": "The DFT code and BoltzTraP2 26.3.1"}, "notes": ["A carrier's mass is the harmonic mean over directions.", "The distance to the next band is the least at one k-point, among the states within 0.1 eV of the edge.", "Spin–orbit coupling on its heavy atoms can change the masses markedly.", "Values are capped at 50 mₑ. A heavier mass is only rough, and the interpolation's noise can make it far too light.", "Coordinates of k are in the reciprocal axes of the conventional cell.", "The remaining notes are on the crystal's structure and ground state.", "In a wide-gap oxide of Ti, V, Nb, Ta, Mo or W, the gap in r²SCAN is typically 0 to 15% below the measured edge of absorption, by our tests."], "caution": "Some of these results are doubtful; see the notes after them.", "values": {"electron_mass_mₑ": 5.5, "electron_masses_by_direction_mₑ": {"along c": 2.6, "along b": 6.6, "normal to the bc plane": "over 50"}, "electron_density_of_states_mass_mₑ": 6.2, "effective_density_of_conduction_states_at_300_K_per_cm3": 3.9e+20, "conduction_bottom_at": "zone-boundary point k = (1, 0, 0)", "distance_to_the_next_conduction_band_eV": 0.1, "hole_mass_mₑ": 5.0, "hole_masses_by_direction_mₑ": {"at 2° from c": 1.9, "at 2° from the normal to the bc plane": 21, "along b": 34}, "hole_density_of_states_mass_mₑ": 6.2, "effective_density_of_valence_states_at_300_K_per_cm3": 3.9e+20, "valence_top_at": "zone-boundary point k = (1, 0, 0)", "distance_to_the_next_valence_band_eV": 0.18}, "structure": {"cell": {"a": 16.023, "b": 9.001, "c": 9.28, "beta": 126.73}, "sites": [["La", "4a", -0.0049, 0.2486, 0.0025], ["Ta", "4a", 0.2204, 0.26, 0.7788], ["P", "4a", 0.1443, 0.4772, 0.4327], ["P", "4a", 0.4701, 0.3444, 0.0876], ["S", "4a", 0.241, 0.0682, 0.1189], ["O", "4a", 0.0643, 0.438, 0.9315], ["O", "4a", 0.0685, 0.2405, 0.6295], ["O", "4a", 0.103, 0.3611, 0.2898], ["O", "4a", 0.1711, 0.1604, 0.1301], ["O", "4a", 0.2174, 0.4113, 0.9232], ["O", "4a", 0.2191, 0.3985, 0.6221], ["O", "4a", 0.218, 0.0929, 0.6235], ["O", "4a", 0.2239, 0.0906, 0.9427], ["O", "4a", 0.3489, 0.0962, 0.2677], ["O", "4a", 0.3718, 0.252, 0.9364], ["O", "4a", 0.4643, 0.5037, 0.5153], ["O", "4a", 0.4729, 0.3467, 0.2514]], "relaxed_in": "r²SCAN", "starting_structure": "a calculated one from the Materials Project"}, "ground_state": {"method": "r²SCAN", "program": "dft", "energy_above_hull_meV_per_atom": 65, "magnetic_order": "none"}, "notes_on_the_results": {"notes": ["Electrons, whose edge lies at the zone-boundary point k = (1, 0, 0): 2.57 mₑ along c, 6.59 along b and 150 normal to the bc plane, with a harmonic mean of 5.47. Their density-of-states mass, with all bands and valleys, is 6.18 mₑ. At the edge's own wavevector, the next band lies 0.31 eV higher. Among the states within 0.1 eV of the edge, that vertical distance falls to about 0.10 eV.", "The remaining notes are on the crystal's structure and ground state.", "The crystal's relaxation moved far from the starting structure."], "on_the_method": {"known_error": "We have no test on bands as narrow as its electrons' and holes', whose masses depend strongly on the functional, and whose real carriers often hop as small polarons."}}, "run_times": {"this_property": ["r²SCAN single point with band energies, 5 runs (34 atoms, 16 k-points): from 21 s (bands at 37 k-points) to 3.3 min (bands at 320 k-points) on 16 vCPUs, summing to 9.9 min.", "BoltzTraP2, band interpolation and Boltzmann transport (34 atoms, 11 bands, 511 irreducible k-points): 5 s on 4 vCPUs (AMD EPYC).", "Together these used 2.6 vCPU-hours."]}}